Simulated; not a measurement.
{"material": "Cr₃Si on GaAs(001)", "family": "semiconductors under one contact", "design": {"semiconductor": "GaAs", "face": "(001)", "contact": "Cr3Si"}, "name": "Cr₃Si on GaAs(001)", "semiconductor": "GaAs", "semiconductor_face": "(001)", "contact": "Cr3Si", "contact_structure": "A15", "contact_space_group": "Pm-3n", "spin": "none, so any magnetic order is left out", "terminating_element": null, "segregated_element": null, "method": "Periodic cells of alternating semiconductor and contact, each with two interfaces and its own orientation of the contact, which takes the strain. The learned potential PET-MAD chose each cell's endings and arrangement. Our DFT code then relaxed all but the semiconductor's middle in r²SCAN (PAW, 480 eV). A barrier joins r²SCAN's Fermi level to the bulk's HSE06 band edges through the electrostatic potential in that middle, with spin–orbit coupling in the valence edge. It and the interface energy are means of the cell's two interfaces. The interface energy is against the bulk semiconductor and the strained contact, whose strain energy is the learned potential's, at the chemical potentials given, which are in the middle of any range that is left free, and against the pure element for any added atoms. That with no reservoir has each cell at the potentials that favour it least, of those that the two crystals allow. A relaxation has settled once its forces are under 0.12 eV/Å and the next step promises under 0.03 eV, or once they are under 0.35 eV/Å and two steps have gained under 0.03 eV.", "check_against_measurements": {"summary": "The calculated electron barriers were compared with 84 published values, for cleanly laid metals and a few silicides on 16 semiconductors, and their difference between two semiconductors under one contact was 0.42 eV off (root mean square), or 0.38 eV without two partly finished cases. Diamond, SiC, GaN and ZnO were then set aside, as their barriers had been 0.6 to 1.2 eV off in separate checks of changing the contact, and on the other eleven it was 0.30 eV off, against 0.58 eV for predicting none, with barriers that were 0.16 eV too low on average, and nearly 0.4 eV on ZnS, ZnTe and CdTe. The difference between two contacts on one III–V crystal was worse than predicting none, and so was that between two nitrides or other such compounds on Si or Ge. On Ge, counting a later comparison, six of the seven contacts that were calculated under 0.35 eV measure 0.49 to 0.60. The ordered alloys, InAs, GaSb, AlSb, AlP, BP, BAs, BeTe, CdSe, the polar faces of CdS, compound contacts on any of these but Si and Ge, hole barriers, interface energies and the effect of changing the face are unchecked.", "properties": {"electron barrier": {"bar": "missed, with an error in a change of 0.42 eV, against a bar of 0.40 and 1.50 for predicting no change, once two partly finished cases are counted", "least_change_taken_as_resolved": "0.45 eV"}}, "failed": {"a barrier's change between two contacts on one III–V crystal": "an error in a change of 0.22 eV, against a bar of 0.40 and 0.17 for predicting no change", "a barrier's change between two nitrides or other such compounds on Si or Ge": "an error in a change of 0.36 eV, against a bar of 0.40 and 0.26 for predicting no change"}}, "notes": ["with one cell, the barrier is that of the arrangement found, and another search could give a different one", "arsenic's chemical potential is against its layers as r²SCAN relaxed them, which lie much further apart than in grey arsenic", "every interface is clean and at 0 K; the search lets the outer 3 to 4 Å of each crystal mix, which for a reactive metal can take up most or all of the contact, as that may be only 11 Å thick", "the search is short and can miss the lowest arrangement, and the barriers have no image lowering or band bending", "the k-mesh is shifted to leave out the zone's centre, so states at a band's very edge aren't sampled; a negative barrier means that the Fermi level lies in the band, and its size is rough", "VASP supplied the band edges' small steps from the k-mesh to the true extrema, and the spin–orbit shift"], "caution": "Some of these results are doubtful; see the notes after them.", "electron_barrier_eV": 0.52, "hole_barrier_eV": 0.71, "hse06_band_gap_eV": 1.23, "interface_energy_J_per_m2": 2.12, "interface_energy_with_no_reservoir_J_per_m2": 2.53, "values_are": "means over the cells", "cells_without_a_result": 0, "barrier_standard_error_eV": 0.14, "barrier_standard_error_is": "from the 0.14 eV by which such a contact's cells usually scatter", "chemical_potentials_against_the_elements_eV": {"Ga": -0.45, "As": -0.45, "Cr": -0.23, "Si": -0.7}, "cells": [{"contact_face": "(100)", "contact_strains_percent": [0.1, 0.1], "area_angstrom2": 80.4, "formula": "As47Cr64Ga40Si20", "electron_barrier_eV": 0.52, "hole_barrier_eV": 0.71, "interface_energy_J_per_m2": 2.12, "rough_electron_barriers_at_the_semiconductors_upper_and_lower_faces_from_the_field_in_its_middle_eV": [0.66, 0.38], "k_mesh": [4, 4, 1], "largest_force_eV_per_angstrom": 0.09, "relaxation_settled": true, "thickest_mixed_layer_angstrom": 0.0, "contact_atoms": 84, "contact_atoms_over_3.6_angstrom_from_the_semiconductors": 52, "structure_from_the_learned_potential": {"lattice_angstrom": [[4.01, 8.019, 0.0], [-8.019, 4.01, 0.0], [1.312, 3.174, 36.681]], "species": ["Cr", "Cr", "Cr", "Cr", "Cr", "Cr", "Si", "Si", "Cr", "Cr", "Cr", "Cr", "Si", "Si", "Cr", "Cr", "Cr", "Cr", "Cr", "Cr", "As", "As", "As", "As", "As", "As", "Ga", "Ga", "Ga", "Ga", "Ga", "As", "As", "As", "As", "As", "Ga", "Ga", "Ga", "Ga", "Ga", "As", "As", "As", "As", "As", "Ga", "Ga", "Ga", "Ga", "Ga", "As", "As", "As", "As", "As", "Ga", "Ga", "Ga", "Ga", "Ga", "As", "As", "As", "As", "As", "Ga", "Ga", "Ga", "Ga", "Ga", "As", "As", "As", "As", "As", "Ga", "Ga", "Ga", "Ga", "Ga", "As", "As", "As", "As", "As", "Ga", "Ga", "Ga", "Ga", "Ga", "As", "As", "As", "As", "As", "Ga", "Ga", "Ga", "Ga", "Ga", "As", "As", "As", "As", "As", "As", "Cr", "Cr", "Cr", "Cr", "Si", "Si", "Cr", "Si", "Cr", "Cr", "Cr", "Si", "Cr", "Cr", "Cr", "Cr", "Cr", "Cr", "Cr", "Cr", "Si", "Si", "Si", "Si", "Cr", "Cr", "Cr", "Cr", "Cr", "Cr", "Cr", "Cr", "Cr", "Cr", "Cr", "Cr", "Si", "Si", "Si", "Si", "Cr", "Cr", "Cr", "Cr", "Cr", "Cr", "Cr", "Cr", "Cr", "Cr", "Cr", "Cr", "Si", "Si", "Si", "Si", "Cr", "Cr", "Cr", "Cr", "Cr", "Cr", "Cr", "Cr"], "cartesian_positions_angstrom": [[2.01, 6.006, -15.0], [0.005, 1.996, -14.967], [-4.004, 4.001, -14.963], [-2.0, 8.012, -14.922], [-5.95, 7.46, -14.034], [1.954, 8.564, -14.036], [0.073, 7.069, -14.013], [-4.073, 8.958, -14.011], [-4.064, 6.526, -13.957], [0.068, 9.5, -13.961], [-2.04, 10.513, -13.872], [-1.958, 5.513, -13.87], [-6.017, 4.985, -13.848], [-1.993, 3.019, -13.848], [-3.961, 11.46, -13.843], [-0.039, 4.566, -13.841], [0.005, 2.0, -12.884], [-4.007, 4.002, -12.86], [-1.996, 8.016, -12.773], [2.009, 6.01, -12.513], [-0.43, 6.199, -11.823], [-3.571, 9.834, -11.824], [1.245, 3.709, -11.813], [2.775, 8.309, -11.812], [-3.657, 6.051, -11.592], [-0.353, 9.962, -11.596], [-5.69, 6.2, -10.072], [-2.329, 1.801, -10.074], [2.003, 6.006, -10.026], [-1.946, 5.992, -9.841], [-2.062, 10.034, -9.84], [-1.976, 3.875, -8.638], [-6.041, 4.131, -8.638], [-5.934, 8.06, -8.484], [1.928, 7.964, -8.482], [-2.002, 8.014, -8.45], [-4.008, 4.008, -7.177], [0.014, 3.967, -7.135], [-0.013, 0.037, -7.134], [-3.999, 8.032, -7.014], [-0.008, 8.003, -7.012], [-4.016, 2.033, -5.686], [-4.003, 5.982, -5.686], [-3.996, 10.066, -5.678], [0.0, 2.002, -5.68], [-0.013, 5.967, -5.678], [2.005, 6.015, -4.253], [-2.005, 2.005, -4.253], [-2.005, 6.015, -4.253], [-2.005, 10.024, -4.253], [-6.015, 6.015, -4.253], [2.005, 8.019, -2.835], [-2.005, 4.01, -2.835], [-2.005, 8.019, -2.835], [-6.015, 4.01, -2.835], [2.005, 4.01, -2.835], [-4.01, 8.019, -1.418], [4.01, 8.019, -1.418], [0.0, 4.01, -1.418], [0.0, 8.019, -1.418], [-4.01, 4.01, -1.418], [-4.01, 10.024, 0.0], [0.0, 2.005, 0.0], [0.0, 6.015, 0.0], [-4.01, 2.005, 0.0], [-4.01, 6.015, 0.0], [-2.005, 6.015, 1.418], [-2.005, 10.024, 1.418], [-6.015, 6.015, 1.418], [2.005, 6.015, 1.418], [-2.005, 2.005, 1.418], [-2.005, 8.019, 2.835], [-6.015, 4.01, 2.835], [2.005, 4.01, 2.835], [2.005, 8.019, 2.835], [-2.005, 4.01, 2.835], [0.0, 4.01, 4.253], [0.0, 8.019, 4.253], [-4.01, 4.01, 4.253], [-4.01, 8.019, 4.253], [0.0, 0.0, 4.253], [0.018, 5.993, 5.71], [-4.057, 2.014, 5.664], [-4.045, 6.011, 5.688], [-4.009, 10.026, 5.636], [0.052, 2.015, 5.684], [-2.008, 1.984, 6.982], [-2.04, 6.01, 7.078], [-2.069, 10.064, 7.099], [2.077, 5.982, 7.108], [-5.997, 6.039, 7.217], [2.12, 8.051, 8.413], [-2.043, 8.04, 8.452], [-2.1, 3.918, 8.466], [-6.098, 3.994, 8.661], [-5.894, 8.07, 8.675], [0.078, 7.993, 9.673], [-0.081, 4.278, 9.738], [-4.056, 3.617, 9.974], [-0.112, 0.342, 10.146], [-3.78, 7.867, 10.259], [-0.559, 6.214, 11.173], [0.868, 9.345, 11.681], [-2.106, 9.429, 11.721], [2.741, 6.724, 11.726], [0.254, 2.991, 11.758], [-3.772, 5.241, 11.763], [-2.634, 7.179, 12.511], [-0.802, 1.035, 12.586], [-4.631, 3.123, 12.649], [1.232, 5.142, 12.689], [-6.715, 4.15, 13.758], [-4.682, 8.163, 13.762], [-0.615, 8.702, 13.776], [-0.692, 6.211, 13.773], [1.305, 7.722, 13.8], [-6.629, 6.625, 13.863], [-4.794, 5.702, 13.887], [-2.651, 2.22, 13.908], [-2.608, 4.654, 13.897], [-0.763, 3.716, 13.911], [-2.755, 9.71, 13.96], [-4.628, 10.637, 13.973], [1.31, 5.175, 14.864], [-2.686, 7.192, 14.881], [-4.707, 3.174, 14.893], [-0.672, 1.136, 14.918], [-1.667, 9.174, 16.058], [2.301, 7.175, 16.07], [-3.695, 5.183, 16.053], [0.324, 3.168, 16.055], [-0.189, 7.171, 16.052], [-4.207, 9.154, 16.09], [-2.188, 3.179, 16.113], [-6.208, 5.152, 16.066], [0.822, 9.184, 16.07], [-3.182, 11.2, 16.09], [-1.178, 5.189, 16.073], [-5.192, 7.198, 16.067], [-2.692, 7.178, 17.185], [1.315, 5.169, 17.217], [-4.696, 3.168, 17.203], [-0.687, 1.159, 17.175], [-0.688, 6.183, 18.306], [-4.697, 8.17, 18.316], [-2.692, 2.149, 18.3], [-6.703, 4.179, 18.3], [-2.689, 9.677, 18.306], [1.318, 7.675, 18.309], [-4.693, 5.672, 18.309], [-0.684, 3.667, 18.305], [-0.691, 8.679, 18.31], [3.319, 6.674, 18.309], [-2.695, 4.675, 18.304], [1.315, 2.665, 18.307], [-2.691, 7.175, 19.397], [1.316, 5.17, 19.383], [-4.696, 3.166, 19.396], [-0.687, 1.16, 19.446], [-1.686, 9.18, 20.561], [2.296, 7.184, 20.555], [-3.699, 5.173, 20.56], [0.339, 3.158, 20.553], [-0.192, 7.176, 20.567], [-4.206, 9.165, 20.532], [-2.191, 3.18, 20.477], [-6.193, 5.162, 20.537], [0.808, 9.188, 20.539], [-3.194, 11.17, 20.48], [-1.179, 5.186, 20.532], [-5.193, 7.173, 20.569]]}, "structure_relaxed_in_r2scan": {"lattice_angstrom": [[4.01, 8.019, 0.0], [-8.019, 4.01, 0.0], [1.319, 3.183, 36.667]], "species": ["Cr", "Cr", "Cr", "Cr", "Cr", "Cr", "Si", "Si", "Cr", "Cr", "Cr", "Cr", "Si", "Si", "Cr", "Cr", "Cr", "Cr", "Cr", "Cr", "As", "As", "As", "As", "As", "As", "Ga", "Ga", "Ga", "Ga", "Ga", "As", "As", "As", "As", "As", "Ga", "Ga", "Ga", "Ga", "Ga", "As", "As", "As", "As", "As", "Ga", "Ga", "Ga", "Ga", "Ga", "As", "As", "As", "As", "As", "Ga", "Ga", "Ga", "Ga", "Ga", "As", "As", "As", "As", "As", "Ga", "Ga", "Ga", "Ga", "Ga", "As", "As", "As", "As", "As", "Ga", "Ga", "Ga", "Ga", "Ga", "As", "As", "As", "As", "As", "Ga", "Ga", "Ga", "Ga", "Ga", "As", "As", "As", "As", "As", "Ga", "Ga", "Ga", "Ga", "Ga", "As", "As", "As", "As", "As", "As", "Cr", "Cr", "Cr", "Cr", "Si", "Si", "Cr", "Si", "Cr", "Cr", "Cr", "Si", "Cr", "Cr", "Cr", "Cr", "Cr", "Cr", "Cr", "Cr", "Si", "Si", "Si", "Si", "Cr", "Cr", "Cr", "Cr", "Cr", "Cr", "Cr", "Cr", "Cr", "Cr", "Cr", "Cr", "Si", "Si", "Si", "Si", "Cr", "Cr", "Cr", "Cr", "Cr", "Cr", "Cr", "Cr", "Cr", "Cr", "Cr", "Cr", "Si", "Si", "Si", "Si", "Cr", "Cr", "Cr", "Cr", "Cr", "Cr", "Cr", "Cr"], "cartesian_positions_angstrom": [[2.007, 6.01, -14.969], [-0.002, 1.999, -14.968], [-4.007, 4.001, -15.005], [-2.003, 8.012, -14.965], [-5.954, 7.463, -14.016], [1.939, 8.562, -14.027], [0.058, 7.083, -13.976], [-4.067, 8.944, -13.973], [-4.042, 6.51, -13.933], [0.036, 9.515, -13.931], [-2.03, 10.507, -13.916], [-1.978, 5.519, -13.914], [-6.026, 4.966, -13.825], [-1.99, 3.038, -13.819], [-3.972, 11.449, -13.838], [-0.035, 4.578, -13.849], [0.006, 1.996, -12.84], [-4.013, 3.998, -12.846], [-2.007, 8.015, -12.772], [2.008, 6.009, -12.489], [-0.478, 6.156, -11.812], [-3.529, 9.868, -11.807], [1.216, 3.743, -11.814], [2.783, 8.281, -11.822], [-3.739, 6.038, -11.542], [-0.272, 9.978, -11.538], [-5.74, 6.191, -10.053], [-2.281, 1.818, -10.051], [2.008, 6.011, -10.009], [-1.991, 5.957, -9.856], [-2.019, 10.08, -9.854], [-1.977, 3.872, -8.592], [-6.04, 4.144, -8.588], [-5.955, 8.066, -8.462], [1.95, 7.966, -8.461], [-2.003, 8.018, -8.486], [-4.008, 4.008, -7.147], [0.008, 3.977, -7.111], [-0.005, 0.029, -7.108], [-3.984, 8.032, -7.032], [-0.023, 8.002, -7.031], [-4.018, 2.021, -5.678], [-4.0, 5.995, -5.678], [-3.994, 10.056, -5.668], [0.0, 2.004, -5.667], [-0.015, 5.979, -5.668], [2.005, 6.015, -4.253], [-2.005, 2.005, -4.253], [-2.005, 6.015, -4.253], [-2.005, 10.024, -4.253], [-6.015, 6.015, -4.253], [2.005, 8.019, -2.835], [-2.005, 4.01, -2.835], [-2.005, 8.019, -2.835], [-6.015, 4.01, -2.835], [2.005, 4.01, -2.835], [-4.01, 8.019, -1.418], [4.01, 8.019, -1.418], [0.0, 4.01, -1.418], [0.0, 8.019, -1.418], [-4.01, 4.01, -1.418], [-4.01, 10.024, 0.0], [0.0, 2.005, 0.0], [0.0, 6.015, 0.0], [-4.01, 2.005, 0.0], [-4.01, 6.015, 0.0], [-2.005, 6.015, 1.418], [-2.005, 10.024, 1.418], [-6.015, 6.015, 1.418], [2.005, 6.015, 1.418], [-2.005, 2.005, 1.418], [-2.005, 8.019, 2.835], [-6.015, 4.01, 2.835], [2.005, 4.01, 2.835], [2.005, 8.019, 2.835], [-2.005, 4.01, 2.835], [0.0, 4.01, 4.253], [0.0, 8.019, 4.253], [-4.01, 4.01, 4.253], [-4.01, 8.019, 4.253], [0.0, 0.0, 4.253], [0.017, 5.994, 5.706], [-4.052, 2.013, 5.659], [-4.039, 6.009, 5.682], [-4.004, 10.027, 5.628], [0.056, 2.013, 5.676], [-2.002, 1.984, 6.978], [-2.037, 6.0, 7.083], [-2.062, 10.069, 7.096], [2.079, 5.972, 7.096], [-5.988, 6.022, 7.207], [2.141, 8.044, 8.396], [-2.045, 8.042, 8.445], [-2.092, 3.911, 8.472], [-6.087, 3.988, 8.66], [-5.876, 8.056, 8.644], [0.086, 7.992, 9.648], [-0.05, 4.284, 9.74], [-4.04, 3.597, 9.998], [-0.096, 0.354, 10.151], [-3.802, 7.89, 10.248], [-0.527, 6.226, 11.132], [0.832, 9.344, 11.62], [-2.191, 9.502, 11.686], [2.825, 6.663, 11.687], [0.268, 2.973, 11.761], [-3.802, 5.295, 11.755], [-2.621, 7.206, 12.513], [-0.84, 1.046, 12.564], [-4.607, 3.165, 12.64], [1.221, 5.148, 12.706], [-6.723, 4.158, 13.733], [-4.689, 8.179, 13.746], [-0.62, 8.703, 13.749], [-0.689, 6.222, 13.734], [1.287, 7.716, 13.764], [-6.617, 6.628, 13.852], [-4.8, 5.718, 13.882], [-2.658, 2.208, 13.872], [-2.596, 4.648, 13.86], [-0.788, 3.725, 13.889], [-2.76, 9.722, 13.938], [-4.632, 10.638, 13.953], [1.302, 5.178, 14.87], [-2.684, 7.199, 14.842], [-4.706, 3.193, 14.876], [-0.672, 1.146, 14.884], [-1.677, 9.18, 16.032], [2.311, 7.188, 16.044], [-3.688, 5.196, 16.023], [0.322, 3.169, 16.028], [-0.184, 7.183, 16.022], [-4.212, 9.158, 16.082], [-2.186, 3.188, 16.093], [-6.209, 5.153, 16.065], [0.814, 9.187, 16.041], [-3.179, 11.216, 16.077], [-1.172, 5.194, 16.055], [-5.187, 7.214, 16.074], [-2.688, 7.188, 17.152], [1.319, 5.179, 17.184], [-4.691, 3.177, 17.164], [-0.688, 1.172, 17.156], [-0.683, 6.194, 18.287], [-4.695, 8.178, 18.314], [-2.688, 2.165, 18.279], [-6.703, 4.186, 18.291], [-2.69, 9.687, 18.274], [1.319, 7.689, 18.292], [-4.689, 5.678, 18.283], [-0.681, 3.676, 18.291], [-0.684, 8.691, 18.291], [3.32, 6.686, 18.292], [-2.69, 4.686, 18.276], [1.314, 2.674, 18.286], [-2.683, 7.185, 19.385], [1.318, 5.185, 19.384], [-4.694, 3.176, 19.394], [-0.689, 1.17, 19.436], [-1.697, 9.192, 20.532], [2.31, 7.192, 20.545], [-3.682, 5.18, 20.531], [0.336, 3.167, 20.543], [-0.186, 7.19, 20.554], [-4.202, 9.176, 20.529], [-2.188, 3.188, 20.47], [-6.184, 5.166, 20.527], [0.806, 9.202, 20.523], [-3.19, 11.182, 20.478], [-1.172, 5.2, 20.521], [-5.194, 7.177, 20.552]]}}], "notes_on_the_results": {"notes": ["in cell 1 the two interfaces together are rich in the semiconductor's anions, as the search could choose among a face's endings and add atoms; a real contact with fewer to draw on could have another barrier", "the search could add or remove atoms at the chemical potentials given, as if from a reservoir, and the interface energy includes what that gained; had the two crystals been their only source, with pure elements left over, the same cells would give 2.53 J/m², or less if those elements reacted in turn", "the calculated gap is 0.2 to 0.4 eV narrower than the measured one"]}, "run_times": ["structure search with the learned potential PET-MAD (171 atoms): 1,279 s on 16 vCPUs (AMD EPYC).", "r²SCAN relaxation in our DFT code (171 atoms): 873 s on 16 vCPUs (Intel Xeon).", "r²SCAN single point in our DFT code (171 atoms): 970 s on 60 vCPUs (Intel Xeon)."]}